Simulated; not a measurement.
{"formula": "RbAuUSe3", "space_group": "Cmcm", "property": "core-level shift in X-ray photoemission", "of": {"line": "Se 3d", "reference": "2H-NbSe₂, in space group 194"}, "method": {"name": "r²SCAN without spin–orbit coupling, with a core electron lifted to the Fermi level on one atom in a supercell of 36 atoms, and the valence electrons relaxed (ΔSCF). Our own script subtracts the reference crystal's result", "program": "VASP 6.6.1", "known_error": "Our only tests on magnets were ten lines of Fe, Co, Ni, NiO, Co₃Sn₂S₂, CuBi₂O₄ and VN (to which r²SCAN gives moments), of which divalent Cu's lay 1.5 eV below the measured one, and the others from 0.7 below to 0.4 above, while in ionic oxides without moments most lines were about 1 eV too high."}, "notes": ["The f states of U are treated as ordinary bands, without spin–orbit coupling or a correction for their correlation. If they lie at the Fermi level, both the hole's screening and the energy, which is counted from there, are less sure than usual.", "The sites of Se are numbered as the structure lists them, and a value without a site is the mean over its atoms.", "A positive shift is a higher binding energy than the reference's. The initial-state part is from the level's depth in the ground state, and the screening part is positive where the hole is screened less well than in the reference. Satellites, vibrations and surfaces are left out.", "The level's depth is from the crystal's own cell, and the screening part from two runs of the supercell with the same settings, with the hole and without. There the hole's atom is a species of its own, and the others may have softer PAW files.", "The reference was calculated at its measured structure.", "The remaining notes are on the crystal's structure and ground state.", "A partly filled 5f shell has several states in r²SCAN, and a calculation can end in one that is up to 0.1 eV per atom above the lowest, with another gap and another ranking of the magnetic orders.", "The ground state's moments on uranium are the spins alone, without the orbital moments that spin–orbit coupling brings. The real moments on uranium, and their order, may be quite different, or they may vanish.", "r²SCAN puts the filled 5f levels of uranium too high and the empty ones too low, so the real gap may be much wider than r²SCAN's.", "The ground state leaves out spin–orbit coupling, which may narrow its gap.", "r²SCAN+rVV10 can choose the wrong magnetic order, or give one to a crystal that really has none."], "caution": "Some of these results are doubtful; see the notes after them.", "values": {"binding_energy_from_the_fermi_level_eV": 53.61, "binding_energy_shift_eV": 0.51, "initial_state_part_eV": 0.23, "screening_part_eV": 0.28, "binding_energy_from_the_fermi_level_by_site_eV": {"Se1": 53.77, "Se2": 53.53}, "binding_energy_shift_by_site_eV": {"Se1": 0.67, "Se2": 0.43}, "initial_state_part_by_site_eV": {"Se1": 0.48, "Se2": 0.1}, "screening_part_by_site_eV": {"Se1": 0.18, "Se2": 0.33}, "counted_from": "the Fermi level", "reference_counted_from": "the Fermi level"}, "structure": {"cell": {"a": 4.171, "b": 15.013, "c": 10.738}, "sites": [["Rb", "4c", 0, 0.2517, 0.25], ["Au", "4c", 0, 0.5442, 0.25], ["U", "4a", 0, 0, 0], ["Se", "4c", 0, 0.9336, 0.25], ["Se", "8f", 0, 0.3707, 0.5438]], "relaxed_in": "r²SCAN+rVV10", "starting_structure": "a calculated one from the Materials Project"}, "ground_state": {"method": "r²SCAN+rVV10", "program": "our DFT code", "energy_above_hull_meV_per_atom": 0, "magnetic_order": "ferromagnetic", "kind_of_order_is_decided_in_this_method": false}, "notes_on_the_results": {"notes": ["The spins were started in the crystal's ferromagnetic order. The reference, 2H-NbSe₂, is calculated with no moments allowed, so any shift includes what the moments themselves do.", "Its ground state has a gap, but any that it has in VASP's r²SCAN is too narrow to be told from none on this mesh, so it is treated as a metal.", "The remaining notes are on the crystal's structure and ground state.", "The magnetic order is undecided, since the lowest states are too close to rank with confidence.", "The magnetic order is in doubt, since the runs that ranked the orders may have filled the orbitals differently."]}, "run_times": {"this_property": ["VASP, r²SCAN ground state with its core levels, 2 runs: 56 s (6 atoms, 784 k-points) and 8.9 min (12 atoms, 120 k-points, spin-polarised) on 16 vCPUs (AMD EPYC).", "VASP, r²SCAN ΔSCF core-level binding energy from a ground state and a core-hole run, 3 runs: from 11 min (54 atoms, 3×3×3 k-mesh) to 68 min (36 atoms, 36 k-points, spin-polarised) on 16 vCPUs (AMD EPYC), summing to 2.3 h.", "Together these used 39 vCPU-hours.", "Its runs, timed or not, include those on its reference."]}}